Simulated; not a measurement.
{"formula": "ErIBr2", "space_group": "C2/m", "property": "band gap", "method": {"name": "HSE06, without phonons or spin–orbit coupling, but for the values that name the coupling", "program": "our DFT code"}, "notes": ["HSE06's band edges were sought on its k-mesh, at points where the ground state's bands lie at or near their edges, and where its own levels pointed to a narrower gap. So a place that symmetry doesn't fix is usually taken from those bands, and is only rough.", "Real 4f levels can lie within the gap, and absorb light below it.", "Coordinates of k are in the reciprocal axes of the conventional cell.", "The remaining notes are on the crystal's structure and ground state.", "Er is calculated as trivalent, with its 4f electrons held in the core, so their moment and levels are left out. Its PAW file is pslibrary's, regenerated with an added f projector that was set by agreement with VASP.", "The ground state's values with spin–orbit coupling are our DFT code's without it, plus the changes that VASP finds in r²SCAN, since our DFT code can't add it with our PAW files that hold 4f electrons in the core."], "caution": "The crystal's structure or ground state is in some doubt; see the notes after the results.", "values": {"band_gap_eV": 4.24, "gap_type": "indirect", "valence_top_at": "Γ", "conduction_bottom_at": "zone-boundary point k = (0, 1, 0)", "least_direct_gap_eV": 4.5, "least_direct_gap_at": "near k = (0.08, 1, 0)", "band_gap_with_spin_orbit_eV": 3.99, "least_direct_gap_with_spin_orbit_eV": 4.37}, "structure": {"cell": {"a": 6.984, "b": 12.694, "c": 6.848, "beta": 106.43}, "sites": [["Er", "4g", 0, 0.1689, 0], ["I", "4i", 0.2348, 0, 0.2674], ["Br", "8j", 0.2574, 0.1804, 0.7598]], "relaxed_in": "r²SCAN+rVV10", "starting_structure": "a calculated one, made by putting other elements into a structure from the Materials Project or the Crystallography Open Database and relaxing it with the learned potential PET-OMat"}, "ground_state": {"method": "r²SCAN+rVV10", "program": "our DFT code", "energy_above_hull_meV_per_atom": 2, "band_gap_eV": 3.64, "band_gap_with_spin_orbit_eV": 3.39, "magnetic_order_without_4f_moments": "none"}, "notes_on_the_results": {"notes": ["The gap with spin–orbit coupling is HSE06's, less the 0.25 eV that the coupling takes from the gap in VASP's r²SCAN on this structure. That is only an estimate, and may be too wide, since VASP's band edges weren't searched for. The least direct gap with it is estimated in the same way. The coupling can't be added in our DFT code, since our PAW files with 4f electrons in the core are only scalar-relativistic.", "The remaining notes are on the crystal's structure and ground state.", "The ground state's band edges weren't searched for again with spin–orbit coupling, so its gap with that may be too wide."], "on_the_method": {"known_error": "In our tests on ten ionic halides to which it gave 4 to 6 eV, HSE06 was 1.1 to 2.6 eV narrower than the measured band gap."}}, "run_times": {"this_property": ["Our DFT code, HSE06 single point with band energies (8 atoms, 3×3×3 k-mesh, bands at 8 k-points): 2.7 min on 16 vCPUs (Intel Xeon)."]}}